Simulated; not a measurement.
{"formula": "MoPd5Zn4", "space_group": "P4/mmm", "property": "orbital make-up of the electronic states", "method": {"name": "r²SCAN, with Löwdin's projections of the states", "program": "our DFT code", "known_error": "In our tests on 61 crystals, our DFT code and VASP agreed within 0.05 eV on a centre and 1 point on a share nine times in ten, but another choice of orbitals often changes a share by 10 to 60% of itself, and typically moves a centre by 0.1 eV, or by 0.3 for an early metal's d and 0.7 for a metal's p."}, "notes": ["Our DFT code projects the states on free atoms' orbitals, made orthogonal by Löwdin's method, and our own script averages over energy, so counts and shares are approximate.", "A shell's centre is the mean energy of the middle 80% of its filled states, over all its element's atoms, and its marks are the means around their 10% and 90% points. Its count includes its share of the bonds, so a formally empty shell has one too.", "In our tests against measurement (in arXiv:1505.05245 and arXiv:2007.11150), r²SCAN put the d states of Zn and Cd 1.6 to 3.2 eV too high.", "Energies are from the Fermi level, and states are counted down to −12 eV, or −17 for Mo 4d and Zn 3d. A shell may have gaps between its marks, so its centre is a mean and needn't be a level. Weight in a distant band can pull a mark far out, and the centre too.", "Densities of states are of both spins, and are converged to about 5%, except beside narrow peaks and in dips. Those at the Fermi level are averaged over about 0.1 eV, so beside a steep edge they take in its tail."], "caution": "Some of these results are doubtful; see the notes after them.", "values": {"filled_shells": {"Mo 4d": {"electrons_per_atom": 5.2, "centre_eV": -2.46, "lower_mark_eV": -5.0, "upper_mark_eV": -0.5}, "Pd 4d": {"electrons_per_atom": 9.5, "centre_eV": -3.4, "lower_mark_eV": -5.5, "upper_mark_eV": -1.8}, "Zn 3d": {"electrons_per_atom": 10.0, "centre_eV": -7.49, "lower_mark_eV": -7.9, "upper_mark_eV": -6.6}}, "states_at_the_fermi_level_per_eV_per_atom": 0.3, "mean_states_per_eV_per_atom_in_ranges_from_the_fermi_level": {"−1.5 to 0 eV": 0.42, "−0.3 to 0 eV": 0.34, "0 to 0.3 eV": 0.28, "0 to 1.5 eV": 0.4}, "shares_at_the_fermi_level_percent": {"Mo 4d": 32, "Pd 4d": 27, "Zn 3d": 1, "the rest": 40}, "states_at_the_fermi_level_per_eV_per_atom_of_its_element": {"Mo 4d": 0.98, "Pd 4d": 0.16, "Zn 3d": 0.007}}, "structure": {"cell": {"a": 2.821, "c": 17.729}, "sites": [["Mo", "1a", 0, 0, 0], ["Pd", "1d", 0.5, 0.5, 0.5], ["Pd", "2h", 0.5, 0.5, 0.1097], ["Pd", "2h", 0.5, 0.5, 0.305], ["Zn", "2g", 0, 0, 0.2076], ["Zn", "2g", 0, 0, 0.4025]], "relaxed_in": "r²SCAN", "starting_structure": "a calculated one from the Alexandria database"}, "ground_state": {"method": "r²SCAN", "program": "our DFT code", "energy_above_hull_meV_per_atom": 48, "magnetic_order": "antiferromagnetic"}, "notes_on_the_results": {"notes": ["Within 1.5 eV of the Fermi level the density of states, per eV and atom and averaged over about 0.1 eV, is highest (0.54) at the lower end of that range. Within 1.5 eV of the Fermi level it is lowest (0.28) at +0.25 eV.", "The rest of the states lies in shells that aren't named, such as most elements' outer s, or in no orbital, as between the atoms. At the Fermi level it is so large that the named shells are a poor description. Most metals' empty p shells aren't projected on, so their neighbours' counts and shares take in part of that weight.", "The remaining notes are on the crystal's structure and ground state.", "Only some starts reach its moments, and DFT often gives such a metal moments that the real one lacks, so this one's may not be real."]}, "run_times": {"this_property": ["Our DFT code, r²SCAN single point with density of states (20 atoms, 243 k-points, 1,156-point k-mesh for the density of states, spin-polarised): 66 s on 16 vCPUs (AMD EPYC)."]}}